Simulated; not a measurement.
{"material": "TiN(001) on HfO₂(111) (baddeleyite structure)", "family": "metal films on oxides and halides", "design": {"metal": "TiN(001)", "substrate": "HfO2(111)"}, "interface": "TiN(001) on HfO₂(111) (baddeleyite structure)", "metal_structure": "rock salt", "model": "A clean film on a clean face, at 0 K. It is strained to a common cell with at least six of its atoms to a layer, and never to a smaller one or a multiple of that, even where the two lattices match, so it usually meets the face at many different sites. The work of adhesion is the work to part them, or twice the metal's surface energy if that is less. The contact angle follows from it by the Young–Dupré equation.", "method": "r²SCAN+rVV10 with PAW at 450 eV, in the DFT code. The learned potential PET-MAD searched for the face's reconstruction and the film's placing, and DFT relaxed the lowest that it found, with the ceramic's lower half held and the film's outer layers rigid. There is no dipole correction. Each material's crystal and surface energy, and an insulator's band edges, were calculated once beforehand, and aren't among this design's timed runs.", "check_against_measurements": {"summary": "The work of adhesion was compared with published wetting, mostly read at second hand (Harding 1970, Ogino 1973, Li 1992, Gladkikh 2015, and others). Nearly all is of liquid drops, whose works were divided by 0.78, the median ratio of the liquids' measured tensions to the calculated surface energies. On 46 pairs, changes were 0.73 J/m² off, against 0.84 for predicting none, but changes of substrate alone were no better than predicting none, and Fe, Co and Ni on silica came out about 1 J/m² too low. So the least change is supported only for a change of metal. A single contact angle, fitted to all pairs, does better, at 0.60. Pairs that reacted in the laboratory were left out, though some are allowed here, such as Ti on MgO. The angle was not scored, and the height and the barrier are unchecked. Three pairs that were found later, on Y₂O₃ and BaTiO₃, were missed by 0.4 to 0.6 J/m², and leave those figures nearly as they are. Only 16 of the listed crystals were compared, so the rest are unchecked, as are films of Sb, Bi and compounds.", "properties": {"work of adhesion": {"bar": "missed, with an error in a change of 0.73 J/m² where at most 0.45 was allowed, and 73% of signs right where 80% were needed", "least_change_taken_as_resolved": "0.8 J/m²"}}, "failed": {"a work of adhesion's change between two substrates": "an error in a change of 0.68 J/m², against a bar of 0.45 and 0.60 for predicting no change"}}, "known_limit": "The work to part is the strained film's, while the metal's surface energy is the unstrained one. The contact angle, the cap on the work of adhesion and any interface energy therefore mix the two, and may be biased where the strain changes the film's area by over 5%, as it does in this cell. The size of that bias wasn't calculated.", "warnings": ["The film is perfectly ordered, and none of its elements is let gather at a face. Its contact angle is only formal."], "work_of_adhesion_J_per_m2": 0.82, "work_to_part_J_per_m2": 0.82, "work_to_part_before_sides_relax_J_per_m2": 1.34, "work_to_part_by_PET_MAD_J_per_m2": 0.42, "given_back_as_sides_relax_J_per_m2": {"film": 0.3, "ceramic": 0.22}, "contact_angle_degrees": 123, "metal_surface_energy_J_per_m2": 1.78, "ceramic_surface_energy_mean_of_both_faces_J_per_m2": 1.7, "first_layer_above_highest_ceramic_atom_angstrom": 1.95, "first_layer_to_nearest_ceramic_atom": {"N–O": {"least_angstrom": 2.56, "mean_angstrom": 2.77, "film_atoms": 12, "film_atoms_near_the_least": 10, "near_means_within_angstrom": 0.35}, "N–Hf": {"least_angstrom": 2.72, "mean_angstrom": 3.37, "film_atoms": 12, "film_atoms_near_the_least": 2, "near_means_within_angstrom": 0.35}, "Ti–O": {"least_angstrom": 2.02, "mean_angstrom": 2.72, "film_atoms": 12, "film_atoms_near_the_least": 4, "near_means_within_angstrom": 0.35}, "Ti–Hf": {"least_angstrom": 3.23, "mean_angstrom": 3.45, "film_atoms": 12, "film_atoms_near_the_least": 9, "near_means_within_angstrom": 0.35}}, "in_the_top_angstrom_of_a_cell_of_the_bare_face": "4 O and 1 Hf", "area_angstrom2": 97.4, "film_principal_strains": [-0.0244, -0.0679], "angle_as_laid_between_film_shortest_in_plane_bond_and_face_shortest_repeat_degrees": 32.9, "k_mesh": [3, 2, 1], "electron_barrier_with_HSE06_edges_eV": 1.0, "ceramic_HSE06_gap_on_its_mesh_eV": 5.71, "barrier_range_over_the_middle_atoms_eV": 1.11, "barrier_definition": "The bulk's HSE06 conduction edge, lined up on the electrostatic potential at the slab's middle atoms, less the slab's r²SCAN+rVV10 Fermi level. The range is the span of those atoms' line-ups. That span is between single sites of a thin, relaxed slab, and isn't the mean's error. In 173 test designs the innermost atoms alone moved the mean by at most about 0.25 eV.", "bulk_HSE06_and_r2SCAN_edges_seconds_on_16_CPUs": 60, "crystals": ["HfO₂ is indexed in P21/c, with a = 5.092 Å, b = 5.184 Å, c = 5.259 Å, β = 99.3°, as DFT relaxed it."], "structure_relaxed_by_PET_MAD": {"cell_angstrom": [[4.165, 6.702, 0.0], [-10.368, 6.702, 0.0], [0.0, 0.0, 27.529]], "elements": ["O", "O", "O", "O", "O", "O", "O", "O", "Hf", "Hf", "Hf", "Hf", "Hf", "Hf", "Hf", "Hf", "O", "O", "O", "O", "O", "O", "O", "O", "O", "O", "O", "O", "O", "O", "O", "O", "Hf", "Hf", "Hf", "Hf", "Hf", "Hf", "Hf", "Hf", "O", "O", "O", "O", "O", "O", "O", "O", "O", "O", "O", "O", "O", "O", "O", "O", "Hf", "Hf", "Hf", "Hf", "Hf", "Hf", "Hf", "Hf", "O", "O", "O", "O", "O", "O", "O", "O", "Ti", "Ti", "Ti", "Ti", "Ti", "Ti", "Ti", "Ti", "Ti", "Ti", "Ti", "Ti", "N", "N", "N", "N", "N", "N", "N", "N", "N", "N", "N", "N", "Ti", "Ti", "Ti", "Ti", "Ti", "Ti", "Ti", "Ti", "Ti", "Ti", "Ti", "Ti", "N", "N", "N", "N", "N", "N", "N", "N", "N", "N", "N", "N", "Ti", "Ti", "Ti", "Ti", "Ti", "Ti", "Ti", "Ti", "Ti", "Ti", "Ti", "Ti", "N", "N", "N", "N", "N", "N", "N", "N", "N", "N", "N", "N", "Ti", "Ti", "Ti", "Ti", "Ti", "Ti", "Ti", "Ti", "Ti", "Ti", "Ti", "Ti", "N", "N", "N", "N", "N", "N", "N", "N", "N", "N", "N", "N"], "positions_angstrom": [[-7.062, 10.242, 5.5], [-3.96, 3.54, 5.5], [-1.061, 2.864, 5.762], [-4.162, 9.566, 5.762], [1.013, 5.406, 5.832], [-6.254, 5.406, 5.832], [-2.454, 6.222, 6.024], [-5.556, 12.924, 6.024], [2.962, 5.24, 6.432], [-4.305, 5.24, 6.432], [-0.739, 4.831, 6.506], [-3.841, 11.533, 6.506], [-6.043, 9.004, 6.684], [-2.942, 2.302, 6.684], [0.366, 1.568, 6.77], [-2.735, 8.27, 6.77], [-4.638, 7.376, 7.08], [2.629, 7.376, 7.08], [-7.951, 8.268, 7.152], [-0.684, 8.268, 7.152], [-5.757, 10.79, 7.614], [-2.656, 4.088, 7.614], [0.294, 3.426, 7.744], [-2.807, 10.128, 7.744], [-0.493, 5.786, 8.302], [-7.76, 5.786, 8.302], [2.439, 5.121, 8.471], [-4.828, 5.121, 8.471], [0.431, 0.906, 8.705], [-2.67, 7.608, 8.705], [-6.028, 8.54, 8.887], [1.239, 8.54, 8.887], [-7.93, 7.572, 9.251], [-0.664, 7.572, 9.251], [-4.538, 7.081, 9.336], [2.729, 7.081, 9.336], [0.58, 4.411, 9.484], [-6.686, 4.411, 9.484], [-6.382, 10.645, 9.594], [-3.281, 3.905, 9.58], [-8.234, 9.655, 9.979], [-0.961, 9.653, 9.996], [-1.292, 3.867, 10.191], [-4.372, 10.6, 10.175], [0.88, 6.358, 10.367], [-6.379, 6.351, 10.366], [-6.509, 12.451, 10.529], [-3.484, 5.68, 10.559], [-4.29, 8.065, 11.115], [-1.076, 1.366, 11.147], [-8.484, 7.428, 11.294], [-1.312, 7.414, 11.234], [-6.364, 10.1, 11.729], [-3.277, 3.117, 11.865], [0.7, 4.091, 11.81], [-2.405, 10.83, 11.8], [-1.22, 3.167, 12.107], [-4.337, 9.917, 12.085], [-8.207, 9.268, 12.135], [-1.048, 9.211, 12.162], [-3.194, 6.646, 12.3], [4.111, 6.632, 12.36], [0.34, 6.162, 12.356], [-6.87, 6.286, 12.385], [-1.533, 5.206, 12.705], [-4.53, 12.064, 12.989], [2.301, 6.102, 12.968], [-4.964, 6.091, 13.047], [0.39, 1.841, 13.192], [-2.951, 8.658, 13.072], [-6.98, 8.134, 13.314], [-0.282, 7.703, 13.487], [-0.466, 7.216, 15.539], [1.614, 10.546, 15.783], [-1.144, 9.969, 15.796], [-3.894, 9.372, 15.702], [0.937, 13.309, 15.804], [-1.796, 12.727, 15.711], [-4.602, 12.151, 15.538], [-7.404, 11.632, 15.649], [-2.534, 15.485, 15.452], [-5.354, 15.012, 15.504], [2.281, 7.731, 15.729], [4.364, 11.093, 15.758], [2.657, 12.226, 15.572], [0.581, 8.884, 15.647], [-2.18, 8.286, 15.641], [-0.777, 14.408, 15.543], [-0.086, 11.628, 15.564], [-2.852, 11.057, 15.453], [-5.653, 10.474, 15.411], [-4.276, 16.667, 15.393], [-3.584, 13.828, 15.586], [-6.351, 13.298, 15.41], [1.234, 6.058, 15.544], [3.296, 9.438, 15.483], [1.266, 6.046, 17.758], [3.359, 9.389, 17.748], [0.578, 8.834, 17.804], [-2.194, 8.286, 17.804], [2.673, 12.211, 17.793], [-0.121, 11.644, 17.805], [-2.908, 11.084, 17.738], [-5.668, 10.506, 17.67], [-0.824, 14.438, 17.765], [-3.588, 13.864, 17.71], [-6.328, 13.301, 17.671], [-4.252, 16.639, 17.683], [-0.46, 7.173, 17.734], [1.622, 10.524, 17.779], [-1.156, 9.965, 17.786], [-3.934, 9.401, 17.741], [0.928, 13.314, 17.794], [-1.85, 12.751, 17.753], [-4.622, 12.181, 17.685], [-7.379, 11.622, 17.713], [-2.538, 15.535, 17.668], [-5.298, 14.977, 17.68], [2.308, 7.721, 17.755], [4.39, 11.073, 17.769], [-0.469, 7.167, 19.917], [1.613, 10.518, 19.917], [-1.156, 9.959, 19.917], [-3.925, 9.401, 19.917], [0.927, 13.31, 19.917], [-1.843, 12.752, 19.917], [-4.612, 12.193, 19.917], [-7.381, 11.635, 19.917], [-2.529, 15.544, 19.917], [-5.299, 14.986, 19.917], [2.3, 7.725, 19.917], [4.383, 11.076, 19.917], [2.655, 12.193, 19.917], [0.572, 8.842, 19.917], [-2.197, 8.284, 19.917], [-0.801, 14.427, 19.917], [-0.115, 11.635, 19.917], [-2.884, 11.076, 19.917], [-5.653, 10.518, 19.917], [-4.257, 16.661, 19.917], [-3.571, 13.869, 19.917], [-6.34, 13.31, 19.917], [1.259, 6.05, 19.917], [3.341, 9.401, 19.917], [1.258, 6.05, 22.029], [3.341, 9.401, 22.029], [0.572, 8.842, 22.029], [-2.197, 8.284, 22.029], [2.655, 12.193, 22.029], [-0.115, 11.635, 22.029], [-2.884, 11.076, 22.029], [-5.653, 10.518, 22.029], [-0.801, 14.427, 22.029], [-3.571, 13.869, 22.029], [-6.34, 13.31, 22.029], [-4.257, 16.661, 22.029], [-0.469, 7.167, 22.029], [1.613, 10.518, 22.029], [-1.156, 9.959, 22.029], [-3.925, 9.401, 22.029], [0.927, 13.31, 22.029], [-1.843, 12.752, 22.029], [-4.612, 12.193, 22.029], [-7.381, 11.635, 22.029], [-2.529, 15.544, 22.029], [-5.299, 14.986, 22.029], [2.3, 7.725, 22.029], [4.383, 11.076, 22.029]]}, "structure_relaxed_by_DFT": {"cell_angstrom": [[4.165, 6.702, 0.0], [-10.368, 6.702, 0.0], [0.0, 0.0, 27.529]], "elements": ["O", "O", "O", "O", "O", "O", "O", "O", "Hf", "Hf", "Hf", "Hf", "Hf", "Hf", "Hf", "Hf", "O", "O", "O", "O", "O", "O", "O", "O", "O", "O", "O", "O", "O", "O", "O", "O", "Hf", "Hf", "Hf", "Hf", "Hf", "Hf", "Hf", "Hf", "O", "O", "O", "O", "O", "O", "O", "O", "O", "O", "O", "O", "O", "O", "O", "O", "Hf", "Hf", "Hf", "Hf", "Hf", "Hf", "Hf", "Hf", "O", "O", "O", "O", "O", "O", "O", "O", "Ti", "Ti", "Ti", "Ti", "Ti", "Ti", "Ti", "Ti", "Ti", "Ti", "Ti", "Ti", "N", "N", "N", "N", "N", "N", "N", "N", "N", "N", "N", "N", "Ti", "Ti", "Ti", "Ti", "Ti", "Ti", "Ti", "Ti", "Ti", "Ti", "Ti", "Ti", "N", "N", "N", "N", "N", "N", "N", "N", "N", "N", "N", "N", "Ti", "Ti", "Ti", "Ti", "Ti", "Ti", "Ti", "Ti", "Ti", "Ti", "Ti", "Ti", "N", "N", "N", "N", "N", "N", "N", "N", "N", "N", "N", "N", "Ti", "Ti", "Ti", "Ti", "Ti", "Ti", "Ti", "Ti", "Ti", "Ti", "Ti", "Ti", "N", "N", "N", "N", "N", "N", "N", "N", "N", "N", "N", "N"], "positions_angstrom": [[-7.062, 10.242, 5.5], [-3.96, 3.54, 5.5], [-1.061, 2.864, 5.762], [-4.162, 9.566, 5.762], [1.013, 5.406, 5.832], [-6.254, 5.406, 5.832], [-2.454, 6.222, 6.024], [-5.556, 12.924, 6.024], [2.962, 5.24, 6.432], [-4.305, 5.24, 6.432], [-0.739, 4.831, 6.506], [-3.841, 11.533, 6.506], [-6.043, 9.004, 6.684], [-2.942, 2.302, 6.684], [0.366, 1.568, 6.77], [-2.735, 8.27, 6.77], [-4.638, 7.376, 7.08], [2.629, 7.376, 7.08], [-7.951, 8.268, 7.152], [-0.684, 8.268, 7.152], [-5.757, 10.79, 7.614], [-2.656, 4.088, 7.614], [0.294, 3.426, 7.744], [-2.807, 10.128, 7.744], [-0.493, 5.786, 8.302], [-7.76, 5.786, 8.302], [2.439, 5.121, 8.471], [-4.828, 5.121, 8.471], [0.431, 0.906, 8.705], [-2.67, 7.608, 8.705], [-6.028, 8.54, 8.887], [1.239, 8.54, 8.887], [-7.93, 7.572, 9.251], [-0.664, 7.572, 9.251], [-4.538, 7.081, 9.336], [2.729, 7.081, 9.336], [0.58, 4.411, 9.484], [-6.686, 4.411, 9.484], [-6.38, 10.656, 9.616], [-3.289, 3.895, 9.623], [-8.236, 9.654, 9.955], [-0.991, 9.659, 9.926], [-1.286, 3.859, 10.144], [-4.38, 10.603, 10.133], [0.874, 6.35, 10.339], [-6.375, 6.352, 10.332], [-6.497, 12.463, 10.497], [-3.533, 5.677, 10.557], [-4.278, 8.084, 11.077], [-1.105, 1.346, 11.143], [-8.474, 7.423, 11.252], [-1.34, 7.433, 11.215], [-6.372, 10.139, 11.683], [-3.279, 3.071, 11.69], [0.668, 4.051, 11.744], [-2.433, 10.808, 11.744], [-1.235, 3.156, 12.124], [-4.354, 9.922, 12.074], [-8.204, 9.268, 12.126], [-1.012, 9.256, 12.217], [-3.206, 6.669, 12.297], [4.1, 6.615, 12.376], [0.309, 6.105, 12.325], [-6.875, 6.269, 12.345], [-1.597, 5.203, 12.599], [-4.538, 12.062, 12.92], [2.301, 5.983, 12.896], [-5.0, 6.086, 13.036], [0.429, 1.806, 13.101], [-3.065, 8.672, 13.12], [-6.874, 8.135, 13.154], [-0.23, 7.673, 13.391], [-0.397, 7.169, 15.341], [1.677, 10.498, 15.446], [-1.052, 9.936, 15.459], [-3.774, 9.301, 15.335], [1.028, 13.263, 15.585], [-1.673, 12.674, 15.39], [-4.503, 12.094, 15.204], [-7.333, 11.598, 15.306], [-2.445, 15.435, 15.222], [-5.286, 14.979, 15.269], [2.354, 7.691, 15.465], [4.43, 11.058, 15.46], [2.735, 12.178, 15.446], [0.668, 8.818, 15.511], [-2.08, 8.233, 15.497], [-0.692, 14.368, 15.386], [0.008, 11.592, 15.403], [-2.761, 11.014, 15.21], [-5.57, 10.427, 15.113], [-4.202, 16.628, 15.083], [-3.507, 13.787, 15.342], [-6.276, 13.26, 15.099], [1.308, 6.025, 15.391], [3.37, 9.394, 15.258], [1.352, 6.002, 17.518], [3.439, 9.341, 17.486], [0.658, 8.796, 17.567], [-2.112, 8.259, 17.579], [2.753, 12.157, 17.573], [-0.052, 11.593, 17.563], [-2.827, 11.041, 17.44], [-5.579, 10.472, 17.31], [-0.752, 14.41, 17.516], [-3.508, 13.815, 17.414], [-6.245, 13.254, 17.354], [-4.162, 16.598, 17.375], [-0.382, 7.126, 17.553], [1.702, 10.477, 17.528], [-1.08, 9.928, 17.548], [-3.856, 9.365, 17.493], [1.002, 13.275, 17.579], [-1.776, 12.713, 17.522], [-4.542, 12.14, 17.446], [-7.295, 11.581, 17.445], [-2.46, 15.501, 17.455], [-5.215, 14.932, 17.477], [2.394, 7.675, 17.538], [4.474, 11.025, 17.513], [-0.392, 7.125, 19.708], [1.691, 10.476, 19.708], [-1.079, 9.918, 19.708], [-3.848, 9.359, 19.708], [1.004, 13.268, 19.708], [-1.765, 12.71, 19.708], [-4.535, 12.152, 19.708], [-7.304, 11.593, 19.708], [-2.452, 15.502, 19.708], [-5.221, 14.944, 19.708], [2.377, 7.684, 19.708], [4.46, 11.034, 19.708], [2.732, 12.152, 19.708], [0.649, 8.8, 19.708], [-2.12, 8.242, 19.708], [-0.724, 14.386, 19.708], [-0.037, 11.593, 19.708], [-2.807, 11.034, 19.708], [-5.576, 10.476, 19.708], [-4.18, 16.619, 19.708], [-3.493, 13.827, 19.708], [-6.263, 13.268, 19.708], [1.336, 6.008, 19.708], [3.419, 9.359, 19.708], [1.336, 6.008, 21.82], [3.419, 9.359, 21.82], [0.649, 8.8, 21.82], [-2.12, 8.242, 21.82], [2.732, 12.152, 21.82], [-0.037, 11.593, 21.82], [-2.807, 11.034, 21.82], [-5.576, 10.476, 21.82], [-0.724, 14.386, 21.82], [-3.493, 13.827, 21.82], [-6.263, 13.268, 21.82], [-4.18, 16.619, 21.82], [-0.392, 7.125, 21.82], [1.691, 10.476, 21.82], [-1.079, 9.918, 21.82], [-3.848, 9.359, 21.82], [1.004, 13.268, 21.82], [-1.765, 12.71, 21.82], [-4.535, 12.152, 21.82], [-7.304, 11.593, 21.82], [-2.452, 15.502, 21.82], [-5.221, 14.944, 21.82], [2.377, 7.684, 21.82], [4.46, 11.034, 21.82]]}, "run_times": ["search of a film's placings with PET-MAD (168 atoms): 134 s on 16 vCPUs (AMD EPYC).", "r²SCAN+rVV10 relaxation of a slab, 5 runs (72 to 168 atoms): 72 to 774 s each on 16 vCPUs (AMD EPYC, Intel Xeon).", "r²SCAN+rVV10 levels of a slab (168 atoms): 88 s on 16 vCPUs (AMD EPYC)."]}